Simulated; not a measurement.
{"subject": "A step of wet etching: the Si–Si bond of SiH(GeH₃)(SiH₃)–SiH₃, attacked in water by OH⁻, with 3 further water molecules", "context": "The cluster is a free molecule that stands for one site of SiGe, with no lattice to hold it. The etchant is met in TMAH, KOH and ammonia baths. Clusters and etchants are crossed systematically, so this needn't be a workable etch, and one step's rate isn't a film's etch rate.", "cluster_smiles": "[SiH3][SiH:1]([GeH3])[SiH3:2]", "etchant_smiles": "[OH-:3]", "numbered_atoms": "1 is the centre, 2 leaves it, and 3 or an atom like it attacks. Protons on N, O, S and halogens are free to move, so the names are of the starting forms.", "total_charge": -1, "method": {"search": "A learned potential (OrbMol-v2), with a correction for the solvent that we fitted to DFT, searched at random for the complexes, intermediates and saddles, with protons passing directly or by way of the other molecules. It kept only paths on which the named etchant breaks the named bond, though a water may bind the centre too, and which leave the cluster's other bonds whole. So an attack by another of the molecules, on another bond or on a capping group may be faster. Most of that search ran on a quicker network that we taught to copy the potential, which then refined the lowest. All structures are closed shells, so no path by way of radicals, or of the solid's own electrons and holes, was searched.", "structures_and_vibrations": "B3LYP-D4 in PySCF, in a C-PCM continuum of water with SMD's radii (but at least 2 Å for metals), then converged the lowest candidates, followed each saddle downhill to both its ends by relaxations in short steps, and gave the vibrations, by differences of its forces. Its basis is def2-SVP on H to F, and def2-TZVP on heavier atoms without the main groups' f functions, with diffuse functions on N, chalcogens and halogens. Every structure, vibration and energy here is from DFT or beyond. ", "energies": "Final energies are single points by PySCF, in the def2-TZVPD basis with density fitting, in SMD's continuum of water at 25 °C, with SMD18's radii for Br and I and at least 2 Å for each metal. Elements past Kr have def2's scalar-relativistic core potentials, and there is no other relativity, no spin–orbit coupling and no counterpoise correction. The second continuum is C-PCM, with 1.2 times the van der Waals radii (1.32 Å for H, and at least 2.4 Å for metals) and no surface tensions. The values in a vacuum are on the same structures. There most ions with two or more negative charges don't bind their last electrons, which only the basis holds in. CCSD(T) is a composite estimate of its basis limit in a vacuum, with ωB97M-V's solvation energy added: Hartree–Fock in quadruple zeta, MP2's correlation extrapolated from triple and quadruple zeta (both by PySCF), and Psi4's DLPNO-CCSD(T) less its local MP2 in triple zeta, with its normal cut-offs, but for a tight one on pairs and looser ones on triples. The bases are jun-cc-pV(n+d)Z for H, B to F and Al to Cl, cc-pwCVnZ for the d block, and aug-cc-pwCVnZ less its highest diffuse shell for the heavier p block, with core potentials from Cu on. The d block's outer cores and the heavier p block's d shells are correlated, and other cores are frozen. On 14 small reactions of ours, the local approximation was 0.014 eV (0.6% of their mean size) from canonical CCSD(T) on average, and at most 0.04 eV (3%), and bound every complex a little too weakly.", "charges_and_bond_orders": "Charges, Wiberg's bond orders (both in intrinsic atomic orbitals) and frontier levels are ωB97M-V's in SMD. Atoms are numbered by their lines in that point's own structure, and angles are in degrees.", "free_energies": "A free energy adds to each method's energy the zero-point and thermal terms of a rigid rotor and harmonic oscillator, with Grimme's free-rotor entropy for soft modes, at 1 mol/L. Each state is the lowest arrangement that was found for it, with no symmetry number or entropy of conformers, so values are for one bond. Changes of conformer and of hydrogen bonds, the moves of protons away from an intermediate's centre or within the reactants' and products' complexes, and a metal's uptake of water are all taken to be fast.", "barriers_and_rates": "The barrier is the largest rise in free energy along the path, from the separate reactants, their complex, or any intermediate that is reached before that rise's top. B3LYP-D4, with estimated thermal terms, judges which minima off the path are so reached. But where such a minimum seemed deep enough to raise the barrier, and its way in lay within about 30 kJ/mol of that top, ωB97M-V at 25 °C settles it for all methods. Every method's barrier is along the path that is lowest by ωB97M-V, which needn't be its own lowest. Rates are Eyring's, with no tunnelling or recrossing. The continuum is that of pure water at 25 °C at every temperature, which is a rough stand-in for a hot or concentrated bath, and its own entropy is counted in the energy. Bringing molecules together costs a gas's entropy here, so a barrier from the separate reactants probably grows too fast with temperature, by roughly 15 kJ/mol in 100 K, and these rates give no reliable activation energy."}, "known_errors": "These calculations missed their check against measurements, in every method. On 31 measured rates of molecules in water, ωB97M-V's barriers are 13 kJ/mol (17%) off on average, which is over a hundredfold in rate. It orders 49 of 53 clearly different pairs of molecules' rates rightly, but its differences are about as far off as the measured ones are large. Against 19 etch rates of Si, Ge and their compounds, each taken as one site's barrier, it's 27 kJ/mol (30%) off, and orders only 16 of 21 clear pairs rightly, so it doesn't predict selectivities. Its 22 activation energies are 30 kJ/mol (51%) too low on average. No molecule tested an oxidation, fluoride's attack on Si, or any bond of Si or Ge but Si–O, and nothing tested HfO₂, ZrO₂, a low-k film or any III–V compound but AlN. For Si–Si and Si–H bonds, ωB97M-V's barriers are 4 kJ/mol (5%) off on average against five etch rates of silicon, in baths with no oxidant. Water's own path also runs in such a bath, so a barrier above water's doesn't mean that this etchant slows the step. In our own tests, three new searches in place of the one, with an earlier and less thorough way of following them up, moved 102 barriers by 4 kJ/mol (6%) on average, 13 of them by over 10, and by at most 26. Converging and vibrating the structures again in a triple-zeta basis on every atom moved 21 smaller cases' barriers by 1.2 kJ/mol (1.4%) on average, and by at most 4. The forces leave out the grid's response. Adding it, on a finer grid, moved 34 structures' free energies by 0.3 kJ/mol on average (0.4% of a typical barrier), and by at most 3.", "separate_reactants": {"about": "The zero of every level is the cluster alone at 1 mol/L, and the etchant together with its waters at 1 mol/L, each in the continuum.", "cluster": {"centre": "Si2", "centre's_charge": 0.04, "centre's_neighbours": [{"atoms": "Si2–Si3", "group": "SiH₃, which leaves", "length_ang": 2.345, "bond_order": 1.0, "charge": 0.41}, {"atoms": "Si2–Si1", "group": "SiH₃", "length_ang": 2.345, "bond_order": 1.0, "charge": 0.41, "angle_from_the_leaving_atom": 110}, {"atoms": "Si2–Ge4", "group": "GeH₃", "length_ang": 2.394, "bond_order": 0.99, "charge": 0.25, "angle_from_the_leaving_atom": 110}, {"atoms": "Si2–H8", "group": "H", "length_ang": 1.491, "bond_order": 0.96, "charge": -0.1, "angle_from_the_leaving_atom": 109}], "highest_filled_eV": -9.611, "lowest_empty_eV": 1.115}, "etchant_with_its_waters": {"molecules": "OH⁻ + 3 H₂O", "highest_filled_eV": -9.85}}, "mechanism": "associative: the centre takes a new group, and the bond breaks afterwards", "lowest_path_found": [{"point": "the reactants' complex", "molecules": "GeSi₃H₁₀ + OH⁻ + 3 H₂O", "free_energy_at_25_C_kJ_per_mol": {"ωB97M-V": 34.3, "PBE0-D3(BJ)": 34.0, "r²SCAN-D4": 33.9, "LC-ωPBE-D3(BJ)": 35.1, "ωB97M-V in C-PCM": 45.2}, "energy_without_thermal_terms_by_ωB97M-V_kJ_per_mol": -22.0, "centre": "Si2", "centre's_charge": 0.04, "centre's_neighbours": [{"atoms": "Si2–Si4", "group": "SiH₃, which leaves", "length_ang": 2.346, "bond_order": 1.0, "charge": 0.41}, {"atoms": "Si2–Si1", "group": "SiH₃", "length_ang": 2.344, "bond_order": 1.0, "charge": 0.4, "angle_from_the_leaving_atom": 108}, {"atoms": "Si2–Ge3", "group": "GeH₃", "length_ang": 2.393, "bond_order": 0.99, "charge": 0.25, "angle_from_the_leaving_atom": 109}, {"atoms": "Si2–H12", "group": "H", "length_ang": 1.489, "bond_order": 0.96, "charge": -0.1, "angle_from_the_leaving_atom": 109}]}, {"point": "saddle 1", "what": "Between the two ends of its descents, Si2–O5 forms.", "unstable_mode_per_cm": "105i", "that_mode_mostly_changes": ["Si2–O5"], "free_energy_at_25_C_kJ_per_mol": {"ωB97M-V": 50.9, "PBE0-D3(BJ)": 55.7, "r²SCAN-D4": 51.3, "LC-ωPBE-D3(BJ)": 59.7, "ωB97M-V in C-PCM": 42.5}, "energy_without_thermal_terms_by_ωB97M-V_kJ_per_mol": -16.9, "centre": "Si2", "centre's_charge": 0.2, "centre's_neighbours": [{"atoms": "Si2–Si4", "group": "SiH₃, which leaves", "length_ang": 2.335, "bond_order": 0.99, "charge": 0.4}, {"atoms": "Si2–Si1", "group": "SiH₃", "length_ang": 2.335, "bond_order": 0.99, "charge": 0.4, "angle_from_the_leaving_atom": 115}, {"atoms": "Si2–Ge3", "group": "GeH₃", "length_ang": 2.449, "bond_order": 0.88, "charge": 0.11, "angle_from_the_leaving_atom": 102}, {"atoms": "Si2–O5", "group": "OH", "length_ang": 2.382, "bond_order": 0.14, "charge": -0.91, "hydrogen_bonds_accepted": 2, "angle_from_the_leaving_atom": 81}, {"atoms": "Si2–H12", "group": "H", "length_ang": 1.483, "bond_order": 0.94, "charge": -0.12, "angle_from_the_leaving_atom": 117}]}, {"point": "intermediate 1", "what": "an adduct", "molecules": "GeSi₃H₁₁O⁻ + 3 H₂O", "free_energy_at_25_C_kJ_per_mol": {"ωB97M-V": 23.2, "PBE0-D3(BJ)": 30.1, "r²SCAN-D4": 28.8, "LC-ωPBE-D3(BJ)": 42.7, "ωB97M-V in C-PCM": 12.8}, "energy_without_thermal_terms_by_ωB97M-V_kJ_per_mol": -41.4, "centre": "Si2", "centre's_charge": 0.51, "centre's_neighbours": [{"atoms": "Si2–Si4", "group": "SiH₃, which leaves", "length_ang": 2.333, "bond_order": 0.98, "charge": 0.35}, {"atoms": "Si2–Si1", "group": "SiH₃", "length_ang": 2.333, "bond_order": 0.98, "charge": 0.35, "angle_from_the_leaving_atom": 115}, {"atoms": "Si2–Ge3", "group": "GeH₃", "length_ang": 2.904, "bond_order": 0.41, "charge": -0.2, "angle_from_the_leaving_atom": 81}, {"atoms": "Si2–O6", "group": "OH", "length_ang": 1.776, "bond_order": 0.51, "charge": -0.87, "hydrogen_bonds_accepted": 2, "angle_from_the_leaving_atom": 104}, {"atoms": "Si2–H12", "group": "H", "length_ang": 1.483, "bond_order": 0.91, "charge": -0.14, "angle_from_the_leaving_atom": 118}]}, {"point": "saddle 2", "what": "Between the two ends of its descents, Si2–Si4 breaks.", "unstable_mode_per_cm": "88i", "that_mode_mostly_changes": ["Si2–Si4"], "free_energy_at_25_C_kJ_per_mol": {"ωB97M-V": 61.0, "PBE0-D3(BJ)": 67.1, "r²SCAN-D4": 66.6, "LC-ωPBE-D3(BJ)": 81.0, "ωB97M-V in C-PCM": 51.0}, "energy_without_thermal_terms_by_ωB97M-V_kJ_per_mol": -3.5, "centre": "Si2", "centre's_charge": 0.59, "centre's_neighbours": [{"atoms": "Si2–Si4", "group": "SiH₃, which leaves", "length_ang": 2.984, "bond_order": 0.33, "charge": -0.15}, {"atoms": "Si2–Si1", "group": "SiH₃", "length_ang": 2.333, "bond_order": 0.97, "charge": 0.35, "angle_from_the_leaving_atom": 79}, {"atoms": "Si2–Ge3", "group": "GeH₃", "length_ang": 2.39, "bond_order": 0.95, "charge": 0.18, "angle_from_the_leaving_atom": 83}, {"atoms": "Si2–O8", "group": "OH", "length_ang": 1.713, "bond_order": 0.65, "charge": -0.84, "hydrogen_bonds_accepted": 2, "angle_from_the_leaving_atom": 82}, {"atoms": "Si2–H12", "group": "H", "length_ang": 1.518, "bond_order": 0.8, "charge": -0.22, "angle_from_the_leaving_atom": 173}]}, {"point": "intermediate 2", "what": "an intermediate with the bond broken and a new group on the centre", "molecules": "GeSi₂H₈O + SiH₃⁻ + 3 H₂O", "free_energy_at_25_C_kJ_per_mol": {"ωB97M-V": 43.9, "PBE0-D3(BJ)": 53.2, "r²SCAN-D4": 48.3, "LC-ωPBE-D3(BJ)": 65.5, "ωB97M-V in C-PCM": 40.8}, "energy_without_thermal_terms_by_ωB97M-V_kJ_per_mol": -16.1, "centre": "Si2", "centre's_charge": 0.69, "centre's_neighbours": [{"atoms": "Si2–Si4", "group": "SiH₃, which leaves", "length_ang": 4.055, "bond_order": 0.03, "charge": -0.22}, {"atoms": "Si2–Si1", "group": "SiH₃", "length_ang": 2.352, "bond_order": 0.97, "charge": 0.35, "angle_from_the_leaving_atom": 69}, {"atoms": "Si2–Ge3", "group": "GeH₃", "length_ang": 2.391, "bond_order": 0.97, "charge": 0.2, "angle_from_the_leaving_atom": 144}, {"atoms": "Si2–O8", "group": "OH", "length_ang": 1.671, "bond_order": 0.74, "charge": -0.88, "hydrogen_bonds_accepted": 2, "angle_from_the_leaving_atom": 48}, {"atoms": "Si2–H12", "group": "H", "length_ang": 1.492, "bond_order": 0.9, "charge": -0.16, "angle_from_the_leaving_atom": 105}], "imaginary_modes_counted_as_real_per_cm": ["17i"]}, {"point": "saddle 3", "what": "Between the two ends of its descents, H25 moves from O8 to Si4.", "unstable_mode_per_cm": "835i", "that_mode_mostly_changes": ["O8–H25", "Si4–H25"], "free_energy_at_25_C_kJ_per_mol": {"ωB97M-V": 43.0, "PBE0-D3(BJ)": 49.2, "r²SCAN-D4": 39.6, "LC-ωPBE-D3(BJ)": 62.1, "ωB97M-V in C-PCM": 37.4}, "energy_without_thermal_terms_by_ωB97M-V_kJ_per_mol": -7.2, "note": "By ωB97M-V, with the thermal terms, it lies under a neighbouring minimum, and so is no barrier from that side.", "centre": "Si2", "centre's_charge": 0.71, "centre's_neighbours": [{"atoms": "Si2–Si4", "group": "SiH₃, which leaves", "length_ang": 4.023, "bond_order": 0, "charge": -0.08}, {"atoms": "Si2–Si1", "group": "SiH₃", "length_ang": 2.355, "bond_order": 0.96, "charge": 0.34, "angle_from_the_leaving_atom": 70}, {"atoms": "Si2–Ge3", "group": "GeH₃", "length_ang": 2.395, "bond_order": 0.96, "charge": 0.19, "angle_from_the_leaving_atom": 142}, {"atoms": "Si2–O8", "group": "OH", "length_ang": 1.654, "bond_order": 0.79, "charge": -0.92, "hydrogen_bonds_accepted": 2, "angle_from_the_leaving_atom": 45}, {"atoms": "Si2–H12", "group": "H", "length_ang": 1.495, "bond_order": 0.89, "charge": -0.17, "angle_from_the_leaving_atom": 109}], "other_changing_bonds": [{"atoms": "Si4–H25", "length_ang": 1.918, "bond_order": 0.45}, {"atoms": "O8–H25", "length_ang": 1.162, "bond_order": 0.46}], "other_imaginary_modes_counted_as_real_per_cm": ["9i"]}, {"point": "the products' complex", "molecules": "GeSi₂H₇O⁻ + SiH₄ + 3 H₂O", "free_energy_at_25_C_kJ_per_mol": {"ωB97M-V": -57.2, "PBE0-D3(BJ)": -35.7, "r²SCAN-D4": -50.7, "LC-ωPBE-D3(BJ)": -40.3, "ωB97M-V in C-PCM": -56.2}, "energy_without_thermal_terms_by_ωB97M-V_kJ_per_mol": -117.4, "centre": "Si2", "centre's_charge": 0.78, "centre's_neighbours": [{"atoms": "Si2–Si4", "group": "SiH₄, which leaves", "length_ang": 4.683, "bond_order": 0, "charge": 0.56}, {"atoms": "Si2–Si1", "group": "SiH₃", "length_ang": 2.361, "bond_order": 0.93, "charge": 0.3}, {"atoms": "Si2–Ge3", "group": "GeH₃", "length_ang": 2.411, "bond_order": 0.9, "charge": 0.12}, {"atoms": "Si2–O6", "group": "O", "length_ang": 1.609, "bond_order": 0.93, "charge": -1.07, "hydrogen_bonds_accepted": 2}, {"atoms": "Si2–H12", "group": "H", "length_ang": 1.503, "bond_order": 0.86, "charge": -0.19}]}], "barrier": {"at_25_C_kJ_per_mol": {"ωB97M-V": 61.0, "PBE0-D3(BJ)": 67.1, "r²SCAN-D4": 66.6, "LC-ωPBE-D3(BJ)": 81.0, "ωB97M-V in C-PCM": 51.0}, "range_over_the_methods_kJ_per_mol": 30.0, "that_range_as_percent_of_ωB97M-V's_barrier": 49, "by_ωB97M-V_it_runs": "from the separate reactants to saddle 2", "its_parts_by_ωB97M-V_kJ_per_mol": {"energy_in_a_vacuum": -80.7, "the_continuum": 77.2, "zero_point_energy": 11.1, "thermal_enthalpy": -0.5, "minus_T_times_entropy": 53.9}, "the_same_rise_by_the_structures'_B3LYP-D4_kJ_per_mol": 82.4}, "rates": [{"celsius": 25, "barrier_by_ωB97M-V_kJ_per_mol": 61.0, "log10_of_the_rate_per_second_with_1_mol_per_L_of_etchant": {"ωB97M-V": 2.1, "PBE0-D3(BJ)": 1.0, "r²SCAN-D4": 1.1, "LC-ωPBE-D3(BJ)": -1.4, "ωB97M-V in C-PCM": 3.9}, "log10_of_the_dilute_rate_constant_from_the_separate_reactants_by_ωB97M-V_L_per_mol_s": 2.1}, {"celsius": 80, "barrier_by_ωB97M-V_kJ_per_mol": 70.7, "log10_of_the_rate_per_second_with_1_mol_per_L_of_etchant": {"ωB97M-V": 2.4, "PBE0-D3(BJ)": 1.5, "r²SCAN-D4": 1.6, "LC-ωPBE-D3(BJ)": -0.5, "ωB97M-V in C-PCM": 3.9}}], "net_reaction": {"about": "That bond's reaction with the neutral reagent, between separate molecules in the continuum with no explicit water, each at 1 mol/L but for water, which is pure. Against eight measured equilibria, ωB97M-V's net reactions are 28 kJ/mol (109%) too favourable for the four in which HF replaces a borate's OH, and 6 (47%) off on average for the rest.", "smiles": "O + [SiH3][SiH]([SiH3])[GeH3] >> O[SiH]([SiH3])[GeH3] + [SiH4]", "free_energy_at_25_C_kJ_per_mol": {"ωB97M-V": -61.6, "PBE0-D3(BJ)": -40.5, "r²SCAN-D4": -54.3, "LC-ωPBE-D3(BJ)": -47.0, "CCSD(T)": -54.7, "ωB97M-V in C-PCM": -65.9}, "energy_without_thermal_terms_by_ωB97M-V_kJ_per_mol": -44.7}, "starts_in_the_search": 8639, "series": ["SiH–SiH₃, with SiH₃ or GeH₃ on the centre, in which what changes is the number of GeH₃ groups on the centre", "SiH(GeH₃)(SiH₃)–SiH₃ with each etchant"], "structures_ang": {"the separate cluster": ["Si 1.627 1.515 -0.111", "Si -0.474 0.474 -0.096", "Si -0.843 -0.536 1.988", "Ge -0.568 -1.183 -1.822", "H 1.716 2.557 0.947", "H 2.687 0.503 0.139", "H 1.893 2.158 -1.426", "H -1.531 1.496 -0.341", "H -0.797 0.468 3.085", "H -2.167 -1.211 2.024", "H 0.210 -1.555 2.241", "H 0.528 -2.243 -1.591", "H -0.344 -0.548 -3.210", "H -1.937 -1.895 -1.826"], "the reactants' complex": ["Si -1.694 1.587 -0.272", "Si -1.126 -0.494 0.643", "Ge -0.677 -2.098 -1.075", "Si -2.935 -1.262 1.924", "O 1.459 2.475 1.628", "O 1.641 0.921 -2.741", "O 2.934 -1.212 0.277", "O 2.668 1.308 -0.367", "H -2.896 1.416 -1.133", "H -0.603 2.157 -1.100", "H -2.034 2.556 0.804", "H 0.064 -0.359 1.527", "H 0.596 -1.744 -1.875", "H -0.477 -3.502 -0.467", "H -1.862 -2.161 -2.059", "H -4.132 -1.425 1.056", "H -3.274 -0.301 3.007", "H -2.629 -2.578 2.546", "H 1.051 1.754 2.128", "H 2.043 1.080 -1.821", "H 1.135 0.101 -2.645", "H 2.839 -0.232 0.022", "H 2.423 -1.689 -0.392", "H 3.555 1.684 -0.465", "H 1.933 2.016 0.852"], "saddle 1": ["Si 0.255 2.536 -0.062", "Si -0.844 0.493 0.205", "Ge -2.815 1.160 1.496", "Si -1.824 -0.373 -1.730", "O 1.114 -0.257 -0.924", "O 1.075 -2.849 -0.891", "O 2.472 -2.676 1.527", "O 3.086 -0.060 0.748", "H 1.491 2.589 0.767", "H -0.589 3.697 0.345", "H 0.646 2.759 -1.480", "H -0.255 -0.477 1.160", "H -3.704 2.208 0.764", "H -2.498 1.818 2.873", "H -3.793 -0.002 1.840", "H -1.687 -1.855 -1.781", "H -1.190 0.186 -2.955", "H -3.282 -0.070 -1.817", "H 1.267 0.142 -1.793", "H 0.145 -3.116 -0.867", "H 1.058 -1.830 -0.961", "H 2.747 -1.742 1.381", "H 1.935 -2.866 0.724", "H 2.867 0.659 1.358", "H 2.322 -0.075 0.069"], "intermediate 1": ["Si 2.024 1.274 -1.208", "Si 0.529 -0.196 -0.186", "Ge 1.212 -1.748 -2.544", "Si 1.530 -2.031 0.850", "O -3.946 1.553 1.565", "O -0.121 0.747 1.171", "O -1.726 2.829 0.363", "O -2.199 -0.466 2.501", "H 1.585 1.668 -2.576", "H 3.370 0.648 -1.321", "H 2.210 2.551 -0.448", "H -0.801 -0.390 -0.812", "H 0.518 -3.174 -2.634", "H 2.638 -2.161 -3.110", "H 0.613 -1.132 -3.880", "H 0.817 -3.304 0.551", "H 1.568 -1.919 2.342", "H 2.941 -2.180 0.399", "H -1.739 2.784 -0.605", "H -3.439 0.793 1.925", "H 0.532 1.061 1.817", "H -1.110 2.106 0.640", "H -3.258 2.072 1.095", "H -1.421 -0.062 2.042", "H -2.326 -1.322 2.065"], "saddle 2": ["Si -0.707 0.544 2.772", "Si -0.582 -0.224 0.573", "Ge -1.665 -2.333 0.273", "Si 1.516 -1.903 1.872", "O 0.020 2.583 -3.723", "O 0.176 -0.198 -3.209", "O 1.080 2.819 -1.200", "O 0.730 0.192 -0.447", "H -1.908 1.395 3.054", "H -0.743 -0.594 3.731", "H 0.480 1.380 3.110", "H -1.515 0.710 -0.177", "H -1.928 -3.034 1.626", "H -3.037 -2.224 -0.450", "H -0.806 -3.305 -0.573", "H 2.383 -1.350 2.988", "H 0.897 -3.082 2.592", "H 2.582 -2.632 1.070", "H 0.354 2.764 -2.809", "H 0.393 -0.131 -2.256", "H 0.079 0.739 -3.484", "H 0.591 3.370 -0.570", "H 0.963 1.894 -0.874", "H 1.543 -0.269 -0.170", "H -0.899 2.890 -3.718"], "intermediate 2": ["Si -1.374 0.085 2.699", "Si -1.251 -0.375 0.396", "Ge -2.040 1.504 -0.856", "Si 1.940 -1.901 2.379", "O 0.787 0.999 -3.698", "O 1.691 1.469 -1.141", "O 0.590 -1.666 -2.713", "O 0.321 -0.685 -0.079", "H -1.140 -1.107 3.555", "H -0.395 1.140 3.072", "H -2.739 0.600 3.005", "H -2.124 -1.544 0.088", "H -1.981 1.248 -2.378", "H -3.507 1.815 -0.487", "H -1.199 2.762 -0.555", "H 1.354 -3.135 3.053", "H 3.382 -2.382 2.267", "H 2.098 -1.036 3.622", "H 1.108 1.262 -2.800", "H 1.282 2.255 -0.749", "H 1.238 0.709 -0.703", "H 0.525 -1.419 -1.766", "H 0.649 -0.797 -3.166", "H 0.913 -1.109 0.680", "H -0.132 1.308 -3.724"], "saddle 3": ["Si -0.770 2.607 -1.506", "Si -0.175 1.332 0.382", "Ge 2.175 1.567 0.777", "Si -2.805 -0.700 -1.884", "O -0.365 -1.860 2.365", "O 1.519 -1.895 -0.754", "O 2.311 -2.377 1.946", "O -0.561 -0.264 0.178", "H -2.239 2.685 -1.729", "H -0.270 4.000 -1.326", "H -0.142 2.057 -2.738", "H -0.880 1.908 1.568", "H 2.648 0.715 1.977", "H 2.527 3.040 1.093", "H 3.009 1.144 -0.451", "H -2.541 -0.206 -3.292", "H -3.289 -2.106 -2.183", "H -4.130 -0.016 -1.611", "H 1.363 -2.215 2.180", "H 0.768 -1.313 -0.502", "H -0.904 -2.654 2.226", "H 2.765 -1.558 2.199", "H -0.513 -1.303 1.556", "H 1.915 -2.125 0.113", "H -1.416 -0.463 -0.584"], "the products' complex": ["Si 1.532 1.718 -2.112", "Si -0.137 0.049 -2.076", "Ge 0.989 -2.014 -1.536", "Si 1.129 -0.537 2.394", "O -2.466 0.601 2.487", "O -1.359 0.390 -1.086", "O -1.262 2.356 0.631", "O -2.337 -1.413 0.531", "H 2.163 1.900 -0.774", "H 1.001 3.050 -2.525", "H 2.622 1.365 -3.068", "H -0.563 -0.128 -3.507", "H 0.007 -3.179 -1.249", "H 1.897 -1.905 -0.286", "H 1.909 -2.490 -2.689", "H 0.243 -1.702 2.164", "H 0.798 0.088 3.699", "H 2.542 -0.992 2.422", "H -0.335 2.441 0.900", "H -2.459 -0.183 1.892", "H 0.952 0.455 1.310", "H -1.264 1.612 -0.055", "H -2.048 1.297 1.932", "H -1.614 -2.027 0.728", "H -1.940 -0.750 -0.124"]}, "run_times": ["search by a learned potential (OrbMol-v2) plus a model of solvation (25 atoms): 747 s on 32 vCPUs (Intel Xeon).", "convergence of saddles, with the descents to their ends, by B3LYP-D4 in C-PCM water, in PySCF, 3 runs (25 atoms): 518 to 755 s each on 8 vCPUs (AMD EPYC).", "relaxation of the lowest candidates by B3LYP-D4 in C-PCM water, in PySCF, 4 runs (25 atoms): 264 to 465 s each on 8 vCPUs (AMD EPYC).", "vibrations by B3LYP-D4 in C-PCM water, in PySCF, 8 runs (14 to 25 atoms): 124 to 1,240 s each on 16 vCPUs (AMD EPYC, Intel Xeon).", "search by a learned potential (OrbMol-v2) plus a model of solvation, 3 runs (11 to 14 atoms): 18 to 298 s each on 16 vCPUs (AMD EPYC).", "relaxation of the lowest candidates by B3LYP-D4 in C-PCM water, in PySCF, 5 runs (3 to 14 atoms): 15 to 144 s each on 4 vCPUs (AMD EPYC).", "vibrations by B3LYP-D4 in C-PCM water, in PySCF, 4 runs (3 to 12 atoms): 7 to 265 s each on 4 vCPUs (AMD EPYC).", "search by a learned potential (OrbMol-v2) plus a model of solvation, 2 runs (3 to 5 atoms): 10 to 16 s each on 4 vCPUs (AMD EPYC).", "def2-TZVPD single points in PySCF, in four functionals in SMD water, and in ωB97M-V also in C-PCM and a vacuum, 12 runs (3 to 25 atoms): 18 to 919 s each on 4 vCPUs (AMD EPYC, Intel Xeon)."]}